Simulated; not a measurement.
{"formula": "La3YSb2", "space_group": "Ibam", "property": "magnetic ordering temperature, exchange couplings and magnons", "method": {"name": "r²SCAN linear response, with a classical Monte Carlo", "program": "The DFT code and UppASD 6.0.2"}, "notes": ["The spins are turned slightly, with all the electrons free to relax, and the energy is mapped on E = −Σ J e·e over pairs of unit vectors, so a positive J favours parallel spins.", "The model leaves out anisotropy, which can hold a collinear order against a small gain.", "The Curie–Weiss temperature is much rougher than an ordering temperature, and can have the wrong sign where couplings compete.", "A coupling's neighbours are the number of such pairs that an atom of its first site has, on average.", "An element's sites are numbered as they come in the structure.", "The values leave out spin–orbit coupling."], "caution": "Some of these results are doubtful; see the notes after them.", "values": {"curie_temperature_K": null, "mean_field_temperature_K": null, "curie_weiss_temperature_K": 235, "model_keeps_the_order": false, "magnon_bandwidth_meV": null, "mean_spins_with_what_they_induce_μB": {"La1": 0.28, "La2": 0.59}, "chief_couplings": [{"pair": "La1–La1", "distance_Å": 3.24, "neighbours": 2, "J_meV": 3.4}, {"pair": "La1–La1", "distance_Å": 6.55, "neighbours": 2, "J_meV": 6.7}, {"pair": "La1–La2", "distance_Å": 3.98, "neighbours": 4, "J_meV": 1.4}, {"pair": "La2–La2", "distance_Å": 4.12, "neighbours": 2, "J_meV": 16.0}, {"pair": "La2–La2", "distance_Å": 4.14, "neighbours": 2, "J_meV": 16.0}, {"pair": "La2–La2", "distance_Å": 4.59, "neighbours": 2, "J_meV": 5.9}, {"pair": "La2–La2", "distance_Å": 4.62, "neighbours": 2, "J_meV": 4.6}]}, "structure": {"cell": {"a": 6.55, "b": 18.087, "c": 6.486}, "sites": [["La", "4a", 0, 0, 0.25], ["La", "8j", 0.2483, 0.1798, 0], ["Y", "4b", 0.5, 0, 0.25], ["Sb", "8j", 0.241, 0.3668, 0]], "relaxed_in": "r²SCAN+rVV10", "starting_structure": "a calculated one from the Alexandria database"}, "ground_state": {"method": "r²SCAN+rVV10", "program": "dft", "energy_above_hull_meV_per_atom": 30, "magnetic_order": "ferromagnetic", "kind_of_order_is_decided_in_this_method": false}, "notes_on_the_results": {"notes": ["No d or f shell in it has a moment of over 0.25 μB, so the model takes the atoms with the largest moments for its spins. Such moments needn't act as rigid spins, so its temperatures may be far off.", "In this calculation it is a metal.", "All of one atom's couplings add up to: La1 +12.6, La2 +66.9 meV. The model fades them out between 12 and 24 Å, and each sum is of the faded ones, though the chief couplings are given whole. Couplings that aren't listed change these sums markedly.", "Cooled in UppASD, the model ends in a spiral or canted state, 4.0 meV per spin below this order. That gain is 14.1% of the cooled state's energy. In that state the La1–La1 pairs at 3.24 Å that are parallel in this order have a mean cosine of −0.60, and the La1–La1 pairs at 7.31 Å that are parallel in this order have a mean cosine of −0.60.", "In a classical Monte Carlo (UppASD) the cooled state orders at 107 K, against 251 K in mean field. Since that state isn't the collinear order that was calculated, neither of its temperatures is given as a value. Couplings from small turns may not hold so far from the calculated order, so they suggest only that turning some spins would lower it. Moments this small change their size as they turn, which the model leaves out, so the temperatures may be wrong by a factor of two or more.", "The response is on a k-mesh of 243 points, with a smearing of 0.1 eV.", "A metal's distant couplings converge slowly. In our test on 142 metals of up to 16 atoms, by the force theorem, a k-mesh 1.5 times as fine, with the couplings faded out by 36 Å, changed the mean-field temperature by a median 1%. It changed those stiffnesses and magnon speeds that we would give as values by a median 3%, and one in ten by over 14%, and it reversed the order's stability against small turns in 9 of the metals.", "The remaining notes are on the crystal's structure and ground state.", "The magnetic order is undecided, since the lowest states are too close to rank with confidence. DFT often gives a metal weak moments that the real one lacks, so this one's may not be real."]}, "run_times": {"this_property": ["r²SCAN single point (12 atoms, 36 k-points, spin-polarised, light settings): 37 s on 4 vCPUs (Intel Xeon).", "r²SCAN single point with exchange couplings (12 atoms, 243 k-points, spin-polarised): 33 min on 16 vCPUs (Intel Xeon).", "UppASD, classical Heisenberg Monte Carlo temperature scan with the model's ground state (6 spins and 2,718 couplings per cell, supercells of some thousands of spins): 15 min on 2 vCPUs (AMD EPYC).", "Together these used 9.4 vCPU-hours."]}}